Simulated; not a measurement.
{"formula": "Pd3Bi2", "space_group": "Ibam", "property": "electric field gradients and quadrupole couplings", "method": {"name": "r²SCAN", "program": "our DFT code", "known_error": "In our tests on 74 crystals, 83 quadrupole couplings of various elements lay typically 10% from the measured ones, and within 25% four times in five, though small ones can be far off."}, "notes": ["The gradients are for atoms at rest. Vzz is the tensor's principal value of largest size. A coupling is the size of eQVzz/h, for the isotope's tabulated quadrupole moment Q (Stone, IAEA, INDC(NDS)-0833, 2021, and for Bi arXiv:2503.19488). A site's number counts its element's sites in the structure's order. The gradients are calculated with harder PAW data than usual, which can change the gradients at elements other than Bi by about a tenth.", "Spin–orbit coupling is left out, which can move the gradients at and beside Bi. In our tests it moved some heavy elements' by next to nothing, and Bi's in Bi₂Se₃ by over half."], "caution": "Some of these results are doubtful; see the notes after them.", "values": {"sites": {"Pd1": {"Vzz_1e21_V_per_m2": -8.87, "asymmetry": 0.62, "isotope": "105Pd", "quadrupole_coupling_size_MHz": 141, "highest_NQR_line_MHz": 39.8}, "Pd2": {"Vzz_1e21_V_per_m2": 4.14, "asymmetry": 0.83, "isotope": "105Pd", "quadrupole_coupling_size_MHz": 66.0, "highest_NQR_line_MHz": 18.0}, "Bi": {"Vzz_1e21_V_per_m2": 21.8, "asymmetry": 0.36, "Vzz_axis": "along c", "isotope": "209Bi", "quadrupole_coupling_size_MHz": 223, "highest_NQR_line_MHz": 36.7}}}, "structure": {"cell": {"a": 6.678, "b": 11.363, "c": 5.437}, "sites": [["Pd", "4a", 0, 0, 0.25], ["Pd", "8j", 0.1423, 0.4032, 0], ["Bi", "8j", 0.2444, 0.1552, 0]], "relaxed_in": "r²SCAN", "starting_structure": "a calculated one from the Alexandria database"}, "ground_state": {"method": "r²SCAN", "program": "our DFT code", "energy_above_hull_meV_per_atom": 17, "magnetic_order": "none"}, "notes_on_the_results": {"notes": ["By Löwdin's projections, Bi's p orbital along the axis of Vzz holds 0.98 electrons, and the two across it 1.08 each on average. These counts move charge from anions to cations, so they compare only between sites with like neighbours, and to about 0.03 electron. In our tests an imbalance of under 0.2 electron followed the gradient poorly.", "The gradient at Pd1 and Pd2 is what is left of large parts that cancel. In our repeats of gradients over 0.3 × 10²¹ V/m² that passed our other checks, our DFT code's and VASP's sizes differed by over a quarter at 3 of 36 sites of Pd and 12 of 55 of Pt.", "At Pd1 and Pd2, a coarser mesh of k-points may change the gradient by up to a quarter, or by 0.04 × 10²¹ V/m² where it is small.", "Where the asymmetry is near 1, Vzz's sign and axis say little."]}, "run_times": {"this_property": ["Our DFT code, r²SCAN single point with electric field gradients, 2 runs (10 atoms, 800 eV cutoff): 31 s (960 k-points) and 43 s (1,920 k-points) on 16 vCPUs (AMD EPYC).", "Our DFT code, r²SCAN single point (10 atoms, 480 k-points): 47 s on 4 vCPUs (AMD EPYC).", "Together these used 23 vCPU-minutes."]}}